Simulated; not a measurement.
{"formula": "C8H4O6U", "space_group": "C2/c", "property": "band gap", "method": {"name": "HSE06, without phonons or spin–orbit coupling, but for the values that name the coupling", "program": "dft", "known_error": ""}, "notes": ["The change that spin–orbit coupling makes to the gap is from HSE06 made self-consistent with it.", "Coordinates of k are in the reciprocal axes of the conventional cell."], "values": {"band_gap_eV": 3.45, "gap_type": "direct", "valence_top_at": "zone-boundary point k = (0, 1, 0)", "conduction_bottom_at": "zone-boundary point k = (0, 1, 0)", "least_direct_gap_eV": 3.45, "band_gap_with_spin_orbit_eV": 3.33, "least_direct_gap_with_spin_orbit_eV": 3.33}, "structure": {"cell": {"a": 6.108, "b": 8.457, "c": 16.765, "beta": 93.44}, "sites": [["U", "4a", 0, 0, 0], ["H", "4e", 0, 0.2017, 0.25], ["H", "4e", 0, 0.7881, 0.25], ["H", "8f", 0.0951, 0.3587, 0.6292], ["C", "4e", 0, 0.3296, 0.25], ["C", "4e", 0, 0.6598, 0.25], ["C", "8f", 0.0524, 0.4127, 0.182], ["C", "8f", 0.0541, 0.4221, 0.6823], ["C", "8f", 0.1047, 0.3277, 0.1084], ["O", "8f", 0.0651, 0.1814, 0.1031], ["O", "8f", 0.153, 0.1386, 0.5601], ["O", "8f", 0.1881, 0.4056, 0.0531]], "relaxed_in": "r²SCAN+rVV10", "starting_structure": "a measured one from the Crystallography Open Database"}, "ground_state": {"method": "r²SCAN+rVV10", "program": "dft", "energy_above_hull_meV_per_atom": 166, "band_gap_eV": 2.2, "band_gap_with_spin_orbit_eV": 2.03, "magnetic_order": "none"}, "notes_on_the_results": {"notes": ["The conduction bands are as low at the zone-boundary point k = (0.5, 0.5, 0), to within 0.01 eV.", "A uranyl group also absorbs light from about 2.5 eV (Skrodzki et al., 2018, Sci. Rep. 8, 11629), by an excitation within the group, which a band gap leaves out."]}, "run_times": {"this_property": ["HSE06 single point with band energies (38 atoms, 30 k-points, bands at 4 k-points): 32 min on 16 vCPUs (AMD EPYC).", "HSE06 single point (38 atoms, 12 k-points): 71 s on 16 vCPUs (AMD EPYC).", "HSE06+SOC single point (38 atoms, 12 k-points): 9.8 min on 16 vCPUs (AMD EPYC).", "Together these used 12 vCPU-hours."]}}